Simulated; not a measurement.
{"formula": "MgBrCl", "space_group": "C2/m", "property": "refractive index and optical absorption", "method": {"name": "r²SCAN+rVV10 by independent particles, moved to HSE06's gap, without excitons, local fields, phonons or spin–orbit coupling", "program": "dft", "known_error": "In our tests on 54 crystals with direct gaps over 1.2 eV, it missed the refractive index measured below the gap by 3% on average, while Abbe numbers were about a quarter too high, and absorption near the edge was often only half the measured."}, "notes": ["Local fields would lower the index and the absorption most for light polarised perpendicular to its layers. In our tests on four layered semiconductors, that index less the one within the layers was 0.2 to 0.6 too high, so a large birefringence may be half the real one, and a small one many times too small or of the wrong sign.", "The onsets rest on HSE06's gap, which is too narrow in such halides, and leave out excitons, which lower a real edge and so take back part of that error. In our tests on five, that gap lay from 1.5 eV under the measured edge of absorption to 0.3 above it.", "The remaining notes are on the crystal's structure and ground state.", "The gap of a halide in r²SCAN+rVV10 is typically 25 to 35% too narrow, by our tests."], "caution": "Some of these results are doubtful; see the notes after them.", "structure": {"cell": {"a": 13.596, "b": 3.734, "c": 6.438, "beta": 116.37}, "sites": [["Mg", "4i", 0.2502, 0, 0.2443], ["Br", "4i", 0.3756, 0, 0.6997], ["Cl", "4i", 0.1403, 0, 0.8123]], "relaxed_in": "r²SCAN+rVV10", "starting_structure": "a calculated one from the Alexandria database"}, "values": {"refractive_index_at_long_wavelengths": 1.78, "electronic_permittivity": 3.16, "refractive_index_at_589_nm": 1.8, "refractive_index_at_589_nm_by_polarisation": {"nearly perpendicular to the bc plane": 1.79, "at 6° from c": 1.81, "along b": 1.81}, "birefringence_at_long_wavelengths": 0.024, "birefringence_at_589_nm": 0.026, "abbe_number": 43, "onset_of_direct_absorption_at_1_per_μm_eV": 6.1, "onset_above_band_gap_eV": 0.06, "onset_of_direct_absorption_at_10_per_μm_eV": 7.08, "direct_absorption_at_589_nm_per_μm": 0, "efficiency_of_an_ideal_solar_cell_0.5_μm_thick_by_direct_absorption_percent": 0.0}, "ground_state": {"method": "r²SCAN+rVV10", "program": "dft", "energy_above_hull_meV_per_atom": 4, "magnetic_order": "none"}, "notes_on_the_results": {"notes": ["Every transition is moved up by 0.50 eV, which makes the least direct gap 6.05 eV, as in HSE06. That is also its band gap, to within 0.02 eV.", "The transition across r²SCAN+rVV10's least direct gap, at Γ, is allowed: its Kane energy 2|p|²/m is 6.69 eV, as a mean over polarisations. That is summed over the 2 transitions within about 0.03 eV of the lowest.", "Some polarisation reaches 1 per μm at 6.07 eV, and at 6.40 eV all of them do, a spread of 0.33 eV. The first polarisation lies at 38° from a and the last at 13° from c, 88° apart.", "Up to 13 eV, the mean ε₂, smoothed by 0.1 eV, has peaks of 6.7 at 9.0 eV and 6.4 at 11.1 eV.", "Spin–orbit coupling, which is left out, narrows the least direct gap by 0.17 eV, and may move the onsets by as much."]}, "run_times": {"this_property": ["HSE06 single point with band energies (6 atoms, 45 k-points, bands at 5 k-points): 17 s on 16 vCPUs (Intel Xeon).", "r²SCAN+rVV10 single point with independent-particle optics (6 atoms, 135 k-points, 54 bands, k·p interpolation between the k-points): 37 s on 4 vCPUs (Intel Xeon).", "r²SCAN+rVV10 single point with independent-particle optics (6 atoms, 135 k-points, 1 k-point for the optics, 18 empty bands): 19 s on 4 vCPUs (Intel Xeon).", "Together these used 8.3 vCPU-minutes."]}}